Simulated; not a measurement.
{"formula": "Sc2Pt2Zn3", "space_group": "C2/m", "property": "electric field gradients and quadrupole couplings", "method": {"name": "r²SCAN", "program": "dft", "known_error": "These runs use's own PAW data, which differ from the ground state's."}, "notes": ["The gradients are for atoms at rest. Vzz is the tensor's principal value of largest size. A coupling is the size of eQVzz/h, for the isotope's tabulated quadrupole moment Q (Stone, IAEA, INDC(NDS)-0833, 2021). A site's number counts its element's sites in the structure's order.", "Spin–orbit coupling is left out, which can move the gradients at and beside Pt. In our tests it moved some heavy elements' by next to nothing, and Bi's in Bi₂Se₃ by over half.", "We haven't compared a gradient at Pt with measurement, so the known error doesn't cover it."], "caution": "Some of these results are doubtful; see the notes after them.", "structure": {"cell": {"a": 9.195, "b": 4.186, "c": 6.545, "beta": 110.34}, "sites": [["Sc", "4i", 0.3525, 0, 0.2261], ["Pt", "4i", 0.3516, 0, 0.8005], ["Zn", "2a", 0, 0, 0], ["Zn", "4i", 0.1196, 0, 0.4403]], "relaxed_in": "r²SCAN", "starting_structure": "a calculated one from the Alexandria database"}, "values": {"sites": {"Sc": {"Vzz_1e21_V_per_m2": -2.5, "asymmetry": 0.3, "isotope": "45Sc", "quadrupole_coupling_size_MHz": 13.3, "highest_NQR_line_MHz": 2.83}, "Pt": {"Vzz_1e21_V_per_m2": 16.3, "asymmetry": 0.05, "Vzz_axis": "at 78° to its shortest bond (to Zn)"}, "Zn1": {"Vzz_1e21_V_per_m2": 10.3, "asymmetry": 0.3, "isotope": "67Zn", "quadrupole_coupling_size_MHz": 30.3, "highest_NQR_line_MHz": 8.95}, "Zn2": {"Vzz_1e21_V_per_m2": -3.12, "asymmetry": 0.02, "isotope": "67Zn", "quadrupole_coupling_size_MHz": 9.22, "highest_NQR_line_MHz": 2.76}}}, "ground_state": {"method": "r²SCAN", "program": "dft", "energy_above_hull_meV_per_atom": 32, "magnetic_order": "none"}, "notes_on_the_results": {"notes": ["By Löwdin's projections in the DFT code, Pt's d orbitals hold 9.18 electrons, and dxy + dx²−y² − (dxz + dyz)/2 − dz² is 0.00, with z along the axis of Vzz. These counts move charge from anions to cations, so they compare only between sites with like neighbours, and to about 0.03 electron. A positive imbalance makes Vzz more positive, but uneven p orbitals, which aren't counted, often outweigh it.", "The gradient at Pt is what is left of large parts that cancel.", "At Sc, Zn1 and Zn2, a coarser mesh of k-points may change the gradient by up to a quarter, or by 0.04 × 10²¹ V/m² where it is small."]}, "run_times": {"this_property": ["r²SCAN single point with electric field gradients (7 atoms, 3,520 k-points): 41 s on 16 vCPUs (Intel Xeon).", "r²SCAN single point with electric field gradients on a coarser k-mesh as a check (7 atoms, 1,728 k-points): 57 s on 4 vCPUs (Intel Xeon).", "r²SCAN single point (7 atoms, 810 k-points): 16 s on 16 vCPUs (AMD EPYC).", "Together these used 19 vCPU-minutes."]}}